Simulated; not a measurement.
{"formula": "NaPb2BiCl8", "space_group": "P2/m", "property": "Bader charges", "method": {"name": "r²SCAN+rVV10, with Bader's analysis of the density", "program": "our DFT code", "known_error": "In our tests on over 100 crystals, our DFT code's and VASP's mean charges of an element differed by 0.01 e in the median, and by about 0.3 e at most, in perchlorates, where our DFT code's match a calculation with all the electrons."}, "notes": ["A Bader charge is not an oxidation state: in a salt it's usually smaller, and in an alloy it also counts how the atoms share the space.", "Our own script averages the atoms' charges, and gives any maximum of the density on a bond between two like atoms of a non-metal or metalloid to those atoms.", "The values leave out spin–orbit coupling.", "The remaining notes are on the crystal's structure and ground state.", "Without spin–orbit coupling, the gap in r²SCAN+rVV10 of a compound of Pb, Bi or Po can be far wider than the real one, as it is in PbTe and Bi₂Te₃.", "With spin–orbit coupling a gap in r²SCAN+rVV10 is usually too narrow, so it needn't be nearer the real one than the gap without."], "values": {"mean_charges_e": {"Na": 0.89, "Pb": 1.35, "Bi": 1.78, "Cl": -0.67}, "mean_basin_volumes_Å3": {"Na": 9.6, "Pb": 24.3, "Bi": 20.4, "Cl": 34.3}}, "structure": {"cell": {"a": 6.4, "b": 8.48, "c": 6.601, "beta": 90.06}, "sites": [["Na", "1a", 0, 0, 0], ["Pb", "2l", 0.5, 0.2414, 0.5], ["Bi", "1b", 0, 0.5, 0], ["Cl", "2m", 0.2517, 0, 0.6566], ["Cl", "2n", 0.231, 0.5, 0.6554], ["Cl", "4o", 0.2397, 0.2586, 0.1411]], "relaxed_in": "r²SCAN+rVV10", "starting_structure": "a calculated one from the Alexandria database"}, "ground_state": {"method": "r²SCAN+rVV10", "program": "our DFT code", "energy_above_hull_meV_per_atom": 46, "magnetic_order": "none"}, "run_times": {"this_property": ["Our DFT code, r²SCAN+rVV10 single point with Bader charges (12 atoms, 96 k-points): 10 s on 16 vCPUs (Intel Xeon)."]}}